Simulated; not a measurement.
{"formula": "CeZnPO", "space_group": "R-3m", "property": "Bader charges", "method": {"name": "r²SCAN, with Bader's analysis of the density", "program": "our DFT code", "known_error": "In our tests on over 100 crystals, our DFT code's and VASP's mean charges of an element differed by 0.01 e in the median, and by about 0.3 e at most, in perchlorates, where our DFT code's match a calculation with all the electrons."}, "notes": ["A Bader charge is not an oxidation state: in a salt it's usually smaller, and in an alloy it also counts how the atoms share the space.", "Our own script averages the atoms' charges, and gives any maximum of the density on a bond between two like atoms of a non-metal or metalloid to those atoms.", "The remaining notes are on the crystal's structure and ground state.", "r²SCAN leaves the 4f electron of trivalent Ce at the Fermi level, which can make an insulator a metal. A partly filled 4f shell has several states in r²SCAN, and a calculation can end in one that is up to 0.1 eV per atom above the lowest.", "Beside the open 4f shell of trivalent Ce, Eu or Yb, the gap in r²SCAN usually opens at the 4f levels, and was 4 to 8 times too narrow in our tests on five oxides.", "r²SCAN can choose the wrong magnetic order, or give one to a crystal that really has none."], "structure": {"cell": {"a": 3.99, "c": 31.245}, "sites": [["Ce", "6c", 0, 0, 0.1185], ["Zn", "6c", 0, 0, 0.304], ["P", "6c", 0, 0, 0.3849], ["O", "6c", 0, 0, 0.1949]], "relaxed_in": "r²SCAN", "starting_structure": "a calculated one from the Materials Project"}, "values": {"mean_charges_e": {"Ce": 1.97, "Zn": 0.65, "P": -1.26, "O": -1.36}, "mean_basin_volumes_Å3": {"Ce": 19.0, "Zn": 13.6, "P": 24.8, "O": 14.4}}, "ground_state": {"method": "r²SCAN", "program": "our DFT code", "energy_above_hull_meV_per_atom": 0, "magnetic_order": "antiferromagnetic"}, "run_times": {"this_property": ["Our DFT code, r²SCAN single point with Bader charges (16 atoms, 169 k-points, spin-polarised): 35 s on 16 vCPUs (AMD EPYC)."]}}